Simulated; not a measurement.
{"formula": "Pd2Sn8Sb", "space_group": "P1", "property": "Bader charges", "method": {"name": "r²SCAN, with Bader's analysis of the density", "program": "our DFT code", "known_error": "In our tests on over 100 crystals, our DFT code's and VASP's mean charges of an element differed by 0.01 e in the median, and by about 0.3 e at most, in perchlorates, where our DFT code's match a calculation with all the electrons."}, "notes": ["Sites are numbered by element in the order of the structure's list, and are given only where an element's atoms differ by 0.05 e or more.", "A Bader charge is not an oxidation state: in a salt it's usually smaller, and in an alloy it also counts how the atoms share the space.", "Our own script averages the atoms' charges, and gives any maximum of the density on a bond between two like atoms of a non-metal or metalloid to those atoms.", "Electrons between the atoms, as in an electride, count as an atom's unless the density has a maximum there.", "The values leave out spin–orbit coupling.", "The remaining notes are on the crystal's structure and ground state.", "r²SCAN puts grey tin, the reference for Sn, about 0.1 eV per atom too far below white tin, the metal (against the real difference in Mehl et al., arXiv:2010.07168). So a metal's formation energy can be about 0.1 eV too high for each Sn atom, as our fit to measured intermetallics also finds, with a wide scatter. That changes its energy above the hull only where elemental Sn is a competing phase."], "caution": "The crystal's structure or ground state is in some doubt; see the notes after the results.", "structure": {"cell": {"a": 5.167, "b": 6.528, "c": 8.894, "alpha": 85.53, "beta": 81.65, "gamma": 75.48}, "sites": [["Pd", "1a", 0, 0, 0], ["Pd", "1a", 0.3881, 0.9664, 0.7258], ["Sn", "1a", 0.4063, 0.6435, 0.952], ["Sn", "1a", 0.4095, 0.7486, 0.4732], ["Sn", "1a", 0.4659, 0.1743, -0.0222], ["Sn", "1a", 0.5731, 0.2687, 0.5478], ["Sn", "1a", 0.7756, 0.7011, 0.1685], ["Sn", "1a", 0.9246, 0.7891, 0.7409], ["Sn", "1a", 0.9757, 0.0338, 0.3115], ["Sn", "1a", 0.9714, 0.3174, 0.7568], ["Sb", "1a", 0.2323, 0.3825, 0.2725]], "relaxed_in": "r²SCAN", "starting_structure": "a calculated one from the Alexandria database"}, "values": {"mean_charges_e": {"Pd": -0.71, "Sn": 0.22, "Sb": -0.3}, "charges_of_unlike_sites_e": {"Sn1": 0.24, "Sn2": 0.16, "Sn3": 0.33, "Sn4": 0.15, "Sn5": 0.2, "Sn6": 0.28, "Sn7": 0.17, "Sn8": 0.19}, "mean_basin_volumes_Å3": {"Pd": 20.8, "Sn": 26.6, "Sb": 32.8}}, "ground_state": {"method": "r²SCAN", "program": "our DFT code", "energy_above_hull_meV_per_atom": 130, "magnetic_order": "none"}, "notes_on_the_results": {"notes": ["The remaining notes are on the crystal's structure and ground state.", "The crystal's relaxation moved far from the starting structure."]}, "run_times": {"this_property": ["Our DFT code, r²SCAN single point with Bader charges (11 atoms, 350 k-points): 42 s on 16 vCPUs (AMD EPYC)."]}}